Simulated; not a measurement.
{"formula": "YZn5", "space_group": "P6/mmm", "property": "surface energy and work function", "of": {"face": "(0 0 0 1)", "terminations": ["YZn2, with 3 Zn at 2.06 Å beneath it as cut", "3 Zn, with YZn2 at 2.06 Å beneath it as cut"]}, "method": {"name": "r²SCAN on a slab", "program": "dft", "known_error": "In our r²SCAN tests, work functions were 0.2 eV too low on average and up to 0.7 (37 faces of 16 crystals), and five elements' mean surface energies within 21% of measurement; compounds' are untested."}, "notes": ["The surface stress is rough: in our test on one face of a metal, it went from 0.8 to 1.9 N/m with the mesh and the thickness.", "The cut breaks 24.9 Y–Zn (3.35 Å) and 24.9 Zn–Zn (2.56 Å) bonds per nm², for the two new faces together.", "The slab's two sides differ, so its energy and stress are their means, and any pair of numbers is in the order of the terminations.", "The slab is bare and stoichiometric. A learned potential (PET-OMat) chose its cut and starting positions, from which r²SCAN relaxed it, with its middle held. A reconstruction may have been missed, and no other thickness was tried."], "structure": {"cell": {"a": 5.274, "c": 4.122}, "sites": [["Y", "1a", 0, 0, 0], ["Zn", "2c", "1/3", "2/3", 0], ["Zn", "3g", 0.5, 0, 0.5]], "relaxed_in": "r²SCAN", "starting_structure": "a calculated one from the Materials Project", "slab": {"atoms": 24, "thickness_A": 16.5, "surface_cell": {"a": 5.27, "b": 5.27, "gamma": 120.0}}}, "values": {"mean_surface_energy_J_per_m2": 1.33, "work_function_eV": [4.26, 4.79], "mean_tensile_surface_stress_averaged_over_directions_N_per_m": 2.8, "outer_atoms_move_out_from_slab_middle_A": [{"Y": -0.18, "Zn": 0.17}, {"Zn": 0.16}]}, "ground_state": {"method": "r²SCAN", "program": "dft", "energy_above_hull_meV_per_atom": 0, "magnetic_order": "none"}, "run_times": {"this_property": ["The learned potential PET-OMat, first guess at the structure, which DFT may not use (6 atoms): 9 s on 4 vCPUs (Intel Xeon).", "The learned potential PET-OMat, screening and relaxations of candidate slabs, 3 runs (at most 112 atoms): from 30 s (1 face) to 4.9 min (12 faces) on 16 vCPUs, summing to 6.1 min.", "r²SCAN relaxation in a fixed cell, 5 runs (cell with vacuum): from 19 s (24 atoms, 49 k-points, 4 steps) to 1.8 min (60 atoms, 24 k-points, 5 steps) on 16 vCPUs (AMD EPYC), summing to 4.7 min.", "r²SCAN single point, 7 runs: from 20 s (24 atoms, 121 k-points, cell with vacuum) to 3.0 min (60 atoms, 54 k-points, cell with vacuum) on 16 vCPUs (AMD EPYC), summing to 7.7 min.", "r²SCAN single point, 3 runs (6 atoms): from 14 s (1,936 k-points) to 48 s (2,310 k-points) on 4 vCPUs (AMD EPYC), summing to 93 s.", "Together these used 5.1 vCPU-hours.", "These runs were for 5 cuts of its faces together."]}}